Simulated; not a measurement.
{"property": "XPS core-level shifts at a defect", "host": "zircon, ZrSiO₄", "formula": "ZrSiO4", "space_group": "I4_1/amd", "defect": "a vacancy of O next to an interstitial H", "symbol": "v_O–H_i(+1)", "charge": 1, "series": ["Core-level shifts of the host's atoms around an interstitial guest next to a vacancy of O in zircon, ZrSiO₄"], "method": "Every value is calculated by DFT, and not measured, in the plane-wave PAW program VASP 6.6.1. The cell has 180 sites, on a lattice from r²SCAN in our DFT code, with one mean-value k-point, a cutoff of 410 eV and the PAW files H, O, Si_GW and Zr_sv. The start is the lowest state of this charge in an earlier search of many sites, shapes and spins, in r²SCAN and HSE06. Its relaxation is in the meta-GGA r²SCAN, as a closed shell. That state's bonds, charges and core levels are used to choose at most three atoms, within 5.5 Å of the defect. On that structure, r²SCAN, the screened hybrid HSE06 and the GGA PBEsol give each one's binding energy as the difference of two total energies (ΔSCF), without and with a whole core hole. Its electron leaves the cell, the valence electrons relax, and the atoms and the other core electrons are held. The hole has no spin, and there is no spin–orbit coupling. Such an energy holds a constant of the PAW file, so only its shift is given, from a reference in the same supercell. Our own code aligns each cell with the perfect one by its far atoms' core levels, and takes out the potential of a charged defect's images, as Kumagai and Oba's point charges (Phys. Rev. B 89, 195205) in the crystal's calculated static permittivity. Bader charges are from critic2, with the smooth valence density summed in the whole density's basins, so they can differ from all-electron ones. The warm-ups start from neutral atoms' density, which in a charged cell draws a harmless warning from VASP's mixer (BRMIX).", "definitions": "A positive shift is to a higher binding energy. It's that between two peaks of one sample, with one Fermi level, in the limit of few defects. A defect that moves the Fermi level also moves all the peaks together, which isn't counted. A charged defect's own potential is counted, with no screening by free carriers or by a nearby defect of the other sign. The initial-state part is from the Kohn–Sham core level in the ground state, and the screening part is the rest, which is negative where the electrons screen the hole better than at the reference. The final state is the one that an SCF with a closed shell reached, and there are no satellites, widths or intensities. Few atoms lie beside a dilute defect, so a shift doesn't show that its peak could be seen. A small v is a vacancy.", "lab_check": "This method missed its lab check, whose mark was a mean miss of 25%. On 36 shifts of a host's atom with one or two known bonds changed, r²SCAN's mean miss was 0.63 eV, or 56% of the measured shifts' mean size (59% in HSE06 and 52% in PBEsol). Of the 34 that were measured at 0.3 eV or more, it gave 33 the right sign and 1 almost no shift, but it gave the smaller shift of Si–H in silicon the wrong sign. All are lines of O, C, Si, Ge or As, so no metal's line was checked, and none was measured at a lone defect in a bulk crystal. They are of the same bond at a surface, at an interface or in a film, where its strain, screening and charge differ. Our shift was too large in 13 of the 14 where our defect was charged (mostly O–H), and too small in 15 of the 22 where it was neutral. On 6 shifts between two forms of a guest, mostly in heavily doped or implanted samples, r²SCAN's mean miss was 2.55 eV (89%), with every sign right. Most of that miss is from two shifts in SiO₂ between forms of opposite charge, which it made about 2.5 times too large.", "known_error": "In our tests in r²SCAN, a cell about twice as large moved 35 shifts at 16 charged defects by a mean 0.02 eV (1.5% of their mean size) and at most 0.08, and 12 shifts at 6 neutral ones by a mean 0.04 eV (6%) and at most 0.15, at a deep defect in silicon. A cutoff of 600 eV with harder PAW files for the light elements moved 20 shifts by a mean 0.01 eV (0.7%). Like atoms' core levels in the perfect cells differ by up to 0.04 eV, and mostly by under 0.01, so a shift of under 0.1 eV means little. Searching 61 defects again, with three times the random moves, found a lower state at 7 of their 183 stable charges (4%).", "notes": ["The H fills the vacancy, so this is simply H on that site.", "H has no core level.", "In our tests on a few gas molecules, the frozen core of this PAW file for Si made Si 2p shifts about 10% larger than all-electron ΔSCF's in PySCF with bonds to F or Cl, and about 20% with bonds to O."], "lines": [{"line": "Si 2p", "atom": "Si2", "which": "the Si whose bonds the defect changes most, or one of several such, which is on or near a site of its own, 1.5 Å from the nearest part of the defect", "neighbours_in_r²SCAN": "1 H at 1.52 Å and 3 O at 1.61 Å", "Bader_charge_in_r²SCAN_e": 3.08, "against": "the line of Si in the perfect crystal", "shift_eV": {"r²SCAN": 0.4, "HSE06": 0.44, "PBEsol": 0.38}, "agreement_between_methods": "The three methods agree on the sign. They span 0.06 eV, or 15% of their mean size.", "parts_in_r²SCAN_eV": {"initial_state": 0.53, "screening": -0.13}, "alignment_and_images_included_in_r²SCAN_eV": 0.23, "reference_sites_in_r²SCAN": [{"neighbours": "4 O at 1.62 Å", "Bader_charge_e": 3.19}]}, {"line": "O 1s", "atom": "O18", "which": "of the O at and around the defect, the one with the largest initial-state shift, which is on or near a site of its own, 4.2 Å from the nearest part of the defect", "neighbours_in_r²SCAN": "1 Si at 1.63 Å and 2 Zr at 2.04 to 2.29 Å", "Bader_charge_in_r²SCAN_e": -1.46, "against": "the line of O in the perfect crystal", "shift_eV": {"r²SCAN": 0.59, "HSE06": 0.59, "PBEsol": 0.57}, "agreement_between_methods": "The three methods agree on the sign. They span 0.02 eV, or 3% of their mean size.", "parts_in_r²SCAN_eV": {"initial_state": 0.61, "screening": -0.02}, "alignment_and_images_included_in_r²SCAN_eV": 0.21, "reference_sites_in_r²SCAN": [{"neighbours": "1 Si at 1.62 Å and 2 Zr at 2.13 to 2.28 Å", "Bader_charge_e": -1.48}]}, {"line": "Zr 3d", "atom": "Zr3", "which": "the Zr whose bonds the defect changes most, or one of several such, which is on or near a site of its own, 2.3 Å from the nearest part of the defect", "neighbours_in_r²SCAN": "7 O at 2.04 to 2.28 Å and 1 H at 2.34 Å", "Bader_charge_in_r²SCAN_e": 2.7, "against": "the line of Zr in the perfect crystal", "shift_eV": {"r²SCAN": 0.46, "HSE06": 0.48, "PBEsol": 0.43}, "agreement_between_methods": "The three methods agree on the sign. They span 0.05 eV, or 11% of their mean size.", "parts_in_r²SCAN_eV": {"initial_state": 0.53, "screening": -0.07}, "alignment_and_images_included_in_r²SCAN_eV": 0.23, "reference_sites_in_r²SCAN": [{"neighbours": "8 O at 2.13 to 2.28 Å", "Bader_charge_e": 2.75}]}], "structure_in_r²SCAN": {"shape": "One H lies on a 3-fold site of O, with 1 Si at 1.52 Å.", "largest_force_eV_per_Å": 0.02, "triplet_above_the_closed_shell_at_this_structure_and_k_point_eV": 5.17, "nearest_and_most_shifted_atoms": {"columns": "atom, x, y and z (Å from the defect's middle), Bader charge (e), and initial-state shift (eV; O 1s, Si 2p and Zr 3d) from its own site in the perfect crystal, or for one of the defect's own atoms from its reference", "rows": ["H1 -0.001 0.008 0.116 -0.70 –", "Si2 -0.002 1.255 0.990 +3.08 +0.53", "Zr3 0.000 -2.243 -0.527 +2.70 +0.53", "O4 0.000 2.369 -0.168 -1.50 +0.61", "O5 0.000 -0.864 -2.347 -1.49 +0.55", "Zr6 0.000 1.289 -2.137 +2.73 +0.43", "O7 1.227 1.223 2.027 -1.49 +0.40", "O8 -1.229 1.223 2.028 -1.49 +0.40", "O9 -1.204 -2.076 1.354 -1.48 +0.42", "O10 1.204 -2.078 1.354 -1.48 +0.42", "O11 2.047 1.171 -1.592 -1.49 +0.37", "O12 -2.047 1.172 -1.591 -1.49 +0.37", "O13 2.079 -2.099 -0.959 -1.48 +0.32", "O14 -2.080 -2.096 -0.961 -1.48 +0.32", "Si15 0.000 -2.090 2.454 +3.18 +0.31", "O16 -3.301 -0.010 0.533 -1.48 +0.23", "Si17 -0.001 -2.059 -3.487 +3.18 +0.43", "O18 0.004 -4.238 -0.120 -1.46 +0.61"]}, "primitive_cell_Å": ["3.3114 3.3114 2.9940", "-3.3114 -3.3114 2.9940", "3.3114 -3.3114 -2.9940"], "supercell_matrix": [[-3, -2, -2], [2, 0, -1], [0, -1, 2]], "nearest_image_Å": 13.8}, "run_times": ["r²SCAN relaxation in VASP, with core levels and a triplet's single point (180 atoms): 1,468 s on 16 vCPUs (AMD EPYC).", "r²SCAN relaxation of the perfect cell in VASP, with core levels (180 atoms): 726 s on 16 vCPUs (AMD EPYC).", "r²SCAN single point in VASP, and its Bader charges in critic2, 2 runs (180 atoms): 317 to 445 s each on 16 vCPUs (AMD EPYC, Intel Xeon).", "r²SCAN single points without a core hole and with each, in VASP, from a semilocal warm-up, 4 runs (180 atoms): 454 to 1,953 s each on 16 vCPUs (AMD EPYC).", "HSE06 single point without a core hole, in VASP, from a semilocal warm-up, 2 runs (180 atoms): 1,585 to 2,255 s each on 16 vCPUs (AMD EPYC).", "HSE06 single point with a core hole, in VASP, from a semilocal warm-up, 6 runs (180 atoms): 1,183 to 1,931 s each on 16 vCPUs (AMD EPYC, Intel Xeon).", "PBEsol single points without a core hole and with each, in VASP, from a semilocal warm-up, 4 runs (180 atoms): 409 to 898 s each on 16 vCPUs (AMD EPYC, Intel Xeon).", "PBEsol single point without a core hole, in VASP, from a semilocal warm-up (180 atoms): 254 s on 16 vCPUs (AMD EPYC)."]}